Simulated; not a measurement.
{"formula": "KMnF3", "space_group": "Pnma", "property": "magnetic ground state among collinear orders", "method": {"name": "r²SCAN+U (U = 1.7 eV on Mn)", "program": "dft", "known_error": "On oxides and halides with a U in our tests, it told rightly whether a magnet has a net moment or is an antiferromagnet in 158 of 184, missed measured ordered moments by 0.3 μB on average, and gave an order to 10 of 11 that really have none. Its competing phases and elements may have used any of our builds. Put on one zero, their energies agreed within 0.13 meV per atom in nine of ten, but about one magnetic run in fifty ended in another state."}, "notes": ["The moments are spins alone, and a site's is that within a sphere whose radius is about 0.4 of its atom's shortest bond.", "In our tests on five chlorides and bromides, the gap in r²SCAN with a U was up to 1.5 eV too narrow. We have tested no fluoride, whose gap may be several eV too narrow."], "caution": "Some of these results are doubtful; see the notes after them.", "values": {"magnetic_order": "antiferromagnetic", "kind_of_order_is_decided_in_this_method": true, "net_moment_μB_per_formula_unit": 0.0, "site_moments_μB": {"Mn": [4.24, -4.24]}, "list_of_orders": [{"order": "the ground state's order (spins opposed in all of the Mn–Mn pairs at 4.18 Å, none at 5.92 Å and all at 7.24 Å)", "energy_meV_per_magnetic_atom": -30}, {"order": "spins opposed in 5/6 of the Mn–Mn pairs at 4.18 Å, 1/3 at 5.92 Å and half at 7.24 Å", "energy_meV_per_magnetic_atom": -25}, {"order": "spins opposed in 2/3 of the Mn–Mn pairs at 4.18 Å, 2/3 at 5.92 Å and none at 7.24 Å", "energy_meV_per_magnetic_atom": -21}, {"order": "spins opposed in 2/3 of the Mn–Mn pairs at 4.18 Å, half at 5.92 Å and none at 7.24 Å", "energy_meV_per_magnetic_atom": -21}, {"order": "parallel spins", "energy_meV_per_magnetic_atom": 0}]}, "structure": {"cell": {"a": 5.906, "b": 8.368, "c": 5.929}, "sites": [["K", "4c", 0.0136, 0.25, 0.4979], ["Mn", "4a", 0, 0, 0], ["F", "4c", 0.4954, 0.25, 0.5436], ["F", "8d", 0.2277, 0.5224, 0.7277]], "relaxed_in": "r²SCAN+U (U = 1.7 eV on Mn)", "starting_structure": "a calculated one from the Materials Project"}, "measured": ["The measured magnetic order is antiferromagnetic, in a G-type pattern (quoted by Bernal et al., arXiv:2006.12891, 2020).", "The measured ordered moment of its Mn atoms is 4.8 ± 0.2 μB, at 10 K, by neutron diffraction, on a powder (Knight et al., Journal of Alloys and Compounds, 2020).", "A real order can be non-collinear, or repeat over a longer distance than any of the few arrangements that are calculated.", "An ordered moment that is measured by neutrons includes the orbital part, and in an antiferromagnet is lowered by zero-point fluctuations of the spins, while a calculated one is the spin within a sphere."], "ground_state": {"method": "r²SCAN+U", "program": "dft", "energy_above_hull_meV_per_atom": 0}, "notes_on_the_results": {"notes": ["By their coarse meshes of k-points, the list's energies can be several meV off.", "Spins are opposed in all of the Mn–Mn pairs at 4.18 Å and in none at 5.92 Å. The spins form alternating (011) layers, 2.4 Å apart. The pairs that F bridges at over 140° are Mn–F–Mn at 4.18 Å (166°), all opposed.", "This is the lowest state found from 17 collinear starts. The list's distances and energies, per Mn, are from rougher runs with fewer k-points, on the structure relaxed from parallel spins. With the full k-points, and relaxed only where that promised a gain, this state lies 30 meV per Mn below parallel spins. Relaxing this order promised next to no gain, so its structure is the one to which the parallel start relaxed. The list leaves out further states, from −21 up."]}}